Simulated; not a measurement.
{"step": "CH3NH* → CH3N* + H*", "face": "PtSi(011)", "about": "Part of a network of reactions for the thermal atomic layer deposition of PtSi on itself. The slab was cut from the crystal at rev-vdW-DF2's lattice (a = 5.657, b = 3.626, c = 5.967 Å), and is 8.2 Å thick, with its lowest 50% of atoms held and Si outermost. In rev-vdW-DF2 it had the lowest surface energy of 37 endings of 9 low-index faces that aren't polar, each in its smallest cell, at chemical potentials midway between those of the film's equilibria with its two neighbouring solids. In rev-vdW-DF2's tests of this slab with Cl, CO and an adatom, a finer k-mesh than the energies' moved an energy of adsorption by up to 0.02 eV (1.4%), and more held layers by 0.11 eV (9.7%), where the percentages are of those energies' mean size.", "method": "Plane-wave PAW DFT in our DFT code. rev-vdW-DF2 made the structures and vibrations, from starts that learned potentials proposed, and r²SCAN+rVV10, optB88-vdW and RPBE are single points on those structures. optB88-vdW is close kin to rev-vdW-DF2, so their agreement shows little, and RPBE has no dispersion, so it binds large fragments too weakly. A star marks what is adsorbed. Each fragment is alone in its cell on a clean face, where a film that grows is crowded and rough. Energies are electronic, with no zero-point energy unless they say so. The slab is Pt48Si48, with its lowest 48 atoms held, in a cell of 1.58 nm² by 25 Å, with a dipole correction. Its k-mesh is 2×2 shifted for structures and 2×2 shifted for energies, which are extrapolated from a Gaussian smearing of 0.2 eV. Each energy had a search for lower electronic states. rev-vdW-DF2's also tested for a magnet, and the other methods have spin only where it found one. Wavenumbers are with the slab held still, so by the reduced mass the stretch of a bond to one of its atoms is too low, by up to about half where that atom is much the lighter. Reactants and products are each at their lowest found, and apart, from runs that aren't among those timed here. Atoms count as bonded within 1.22 times the sum of their covalent radii plus 0.1 Å, and hollows of different stacking aren't told apart.", "search": "The learned potential PET-MAD began 18 scans and 40 guesses with the bonds half made, and refined the lowest, which it also tried at 24 other places. Another learned potential climbed from 32 copies of the lowest tops. DFT tried 4 of the lowest paths, and a lower one may exist. Moves between sites and conformers are taken to be faster than the step. One calculator jumped between all these structures, which is the likely cause of any warning on its trajectory's energy.", "known_errors": ["Against 15 barriers of small molecules on Ru, Rh, Ir and NiAl, derived from measurements (three are those of functionals that match molecular beams, one of them RPBE), the mean absolute error was 0.41 eV (46% of the mean size) in rev-vdW-DF2, 0.50 (55%) in r²SCAN+rVV10, 0.35 (39%) in optB88-vdW and 0.16 (18%) in RPBE. On average rev-vdW-DF2 put the 7 from the gas 0.56 eV (77%) too low, the 5 splittings on the surface 0.29 eV (31%) too low and the 3 recombinations 0.28 eV (22%) too high. In rev-vdW-DF2, 29 differences between them of over 0.2 eV (0.87 on average) were 58% off, and 86% had the right sign. So rev-vdW-DF2 missed our pass mark (0.2 eV and 25%, with differences under 50% off and 85% right in sign). RPBE met it. Trends between faces are barely tested. No measured case had a halogen, a precursor or a large ligand, or was on Mo or a silicide.", "A random 162 steps were searched again on PET-MAD alone, about three times as hard and from another seed. In rev-vdW-DF2 its top was over 0.1 eV lower (about 14% of a typical barrier) in 24, and that much higher in 11. Only 10 of the lower ones were converged saddles that lead to the products, and those were at most 0.5 eV lower.", "As a test of the program alone, VASP made r²SCAN+rVV10 single points on the same structures for 1099 steps of smaller fragments without spin. Its barriers differed from our DFT code's by a mean 0.004 eV (0.6% of their mean size), and by at most 0.03."], "outcome": "The top is a saddle that was converged on DFT's forces, with a negative curvature along its mode. DFT relaxations from its two sides gave the structures before and after it. Those could stop at 0.05 eV/Å, so either may be a shelf and no true minimum.", "top_above_the_reactants_eV": {"rev-vdW-DF2": 1.79, "r²SCAN+rVV10": 1.9, "optB88-vdW": 1.82, "RPBE": 1.86, "range": "0.11 eV, 6% of their mean size (0.11 eV without RPBE)"}, "reaction_energy_eV": {"rev-vdW-DF2": 0.68, "r²SCAN+rVV10": 0.65, "optB88-vdW": 0.61, "RPBE": 0.68, "range": "0.07 eV, 11% of their mean size (0.07 eV without RPBE)", "signs": "agree"}, "rates": {"about": "By transition-state theory, at kT/h over the highest in free energy of the top and the two sides, with no tunnelling, diffusion or count of equivalent paths. Where two fragments meet, a constant is per site, and is to be multiplied by both coverages. The adsorbate's atoms vibrate harmonically on a rigid slab, with imaginary modes and those under 50 cm⁻¹ raised to that, which understates the entropy of what is loosely bound.", "°C": [200, 300, 400], "forward": {"rev-vdW-DF2_zero_point_change_to_the_top_eV": -0.18, "rev-vdW-DF2_prefactor_over_the_top_at_300_°C_per_s": "2.8e+12", "log10_rate_constant_per_s": {"rev-vdW-DF2": [-4.7, -1.7, 0.5], "r²SCAN+rVV10": [-5.9, -2.6, -0.4], "optB88-vdW": [-5.0, -1.9, 0.2], "RPBE": [-5.5, -2.3, -0.1], "range": [1.2, 0.9, 0.9], "range_without_RPBE": [1.2, 0.9, 0.9]}}, "backward": {"rev-vdW-DF2_zero_point_change_to_the_top_eV": -0.08, "rev-vdW-DF2_prefactor_over_the_top_at_300_°C_per_s": "9.8e+12", "log10_rate_constant_per_s": {"rev-vdW-DF2": [2.0, 4.0, 5.3], "r²SCAN+rVV10": [0.5, 2.7, 4.3], "optB88-vdW": [0.9, 3.1, 4.6], "RPBE": [1.2, 3.3, 4.8], "range": [1.5, 1.3, 1.0], "range_without_RPBE": [1.5, 1.3, 1.0]}}}, "in_rev-vdW-DF2": {"apart": {"CH3NH*": "N to 1 Si", "CH3N*": "N to 2 Si", "H*": "H to 1 Si"}, "along_the_path": {"before": {"eV_against_the_top_on_the_structures_mesh": -1.78, "parting_N5–H6_Å": 1.02, "bonded": "N to 1 Si"}, "top": {"eV_against_the_top_on_the_structures_mesh": 0.0, "parting_N5–H6_Å": 1.59, "bonded": "N to 1 Si; H to 1 Si"}, "after": {"eV_against_the_top_on_the_structures_mesh": -0.79, "parting_N5–H6_Å": 3.14, "bonded": "N to 1 Si; H to 1 Si"}}, "at_the_top": {"bonds_to_the_slab_Å": {"N5–Si(s)": [1.7], "H6–Si(s)": [1.66]}, "own_bonds_Å": {"C1–H2": 1.1, "C1–H3": 1.1, "C1–H4": 1.1, "C1–N5": 1.45}, "bader_charge_e": -1.12, "bader_charges_e": {"C1": 0.36, "H2": 0.02, "H3": 0.02, "H4": 0.02, "N5": -1.4, "H6": -0.14}, "work_function_eV": {"clean": 5.07, "with_it": 4.87}, "largest_move_of_a_slab_atom_Å": 0.13, "wavenumbers_cm-1": "1283i 64 119 140 218 300 538 784 1063 1082 1134 1380 1393 1425 1426 2893 2945 2962", "structure_Å": "C1 0.00 0.00 2.33; H2 -0.03 0.73 3.16; H3 -0.28 -0.98 2.74; H4 1.04 -0.07 1.97; N5 -0.92 0.37 1.28; H6 -2.33 -0.37 1.30; Si(s) -0.83 1.44 -0.03; Si(s) -3.14 -1.04 0.02"}}, "doubts": ["Some of these results are doubtful; see the notes after them."], "notes_on_the_results": {"doubts": ["CH3N* moves an atom of the slab by 1.42 Å, so it doesn't simply lie on the face as that was cut."]}, "run_times": ["a search for a fragment's poses with the learned potential PET-MAD (102 atoms): 321 s on 16 vCPUs (AMD EPYC).", "a search for a step's saddles with the learned potential PET-MAD (102 atoms): 995 s on 16 vCPUs (Intel Xeon).", "rev-vdW-DF2 search for a saddle and its ends in our DFT code, with the learned potential PET-MAD choosing the steps, 2 runs (102 atoms): 889 to 1,839 s each on 16 vCPUs (Intel Xeon).", "rev-vdW-DF2 relaxation of a slab in our DFT code (96 atoms): 43 s on 16 vCPUs (AMD EPYC).", "rev-vdW-DF2 single point on a slab in our DFT code, with a search for lower electronic states, 3 runs (96 to 102 atoms): 25 to 325 s each on 16 vCPUs (AMD EPYC).", "r²SCAN+rVV10 single point on a slab in our DFT code, with a search for lower electronic states, 2 runs (96 to 102 atoms): 137 to 372 s each on 16 vCPUs (AMD EPYC, Intel Xeon).", "optB88-vdW single point on a slab in our DFT code, with a search for lower electronic states, 2 runs (96 to 102 atoms): 42 to 81 s each on 16 vCPUs (AMD EPYC, Intel Xeon).", "RPBE single point on a slab in our DFT code, with a search for lower electronic states, 2 runs (96 to 102 atoms): 25 to 36 s each on 16 vCPUs (AMD EPYC).", "searches for saddles and their ends with a learned potential, and not DFT (102 atoms): 35 s on one shared H100.", "rev-vdW-DF2 force constants of an adsorbate by finite differences in our DFT code (102 atoms): 768 s on 16 vCPUs (AMD EPYC)."]}